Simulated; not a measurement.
{"formula": "Rb2Au2ZrTe4", "space_group": "C222", "property": "orbital make-up of the electronic states", "method": {"name": "r²SCAN+rVV10, with Löwdin's projections of the states", "program": "our DFT code", "known_error": "In our tests on 61 crystals, our DFT code and VASP agreed within 0.05 eV on a centre and 1 point on a share nine times in ten, but another choice of orbitals often changes a share by 10 to 60% of itself, and typically moves a centre by 0.1 eV, or by 0.3 for an early metal's d and 0.7 for a metal's p."}, "notes": ["Our DFT code projects the states on free atoms' orbitals, made orthogonal by Löwdin's method, and our own script averages over energy, so counts and shares are approximate.", "A shell's centre is the mean energy of the middle 80% of its filled states, over all its element's atoms, and its marks are the means around their 10% and 90% points. Its count includes its share of the bonds, so a formally empty shell has one too.", "Energies are from the valence-band top, and states are counted down to −12 eV, or −17 for Rb 4p, Zr 4d, Te 5s and Te 5p. A shell may have gaps between its marks, so its centre is a mean and needn't be a level. Weight in a distant band can pull a mark far out, and the centre too.", "The shares of the highest filled and the lowest empty state are means over any states that are degenerate with them. Those within 0.3 eV can differ, since a flatter band nearby can outweigh that state.", "The rest of the states lies in shells that aren't named, such as most elements' outer s, or in no orbital, as between the atoms. At the lowest empty state it is so large that the named shells are a poor description. Most metals' empty p shells aren't projected on, so their neighbours' counts and shares take in part of that weight.", "These states are calculated without spin–orbit coupling, which would split Au 5d, Rb 4p and Te 5p.", "The remaining notes are on the crystal's structure and ground state.", "The gap in r²SCAN+rVV10 is typically 20 to 30% too narrow, by our tests."], "structure": {"cell": {"a": 6.363, "b": 14.767, "c": 6.357}, "sites": [["Rb", "4k", 0.25, 0.25, 0.2529], ["Au", "2a", 0, 0, 0], ["Au", "2c", 0.5, 0, 0.5], ["Zr", "2b", 0, 0.5, 0], ["Te", "8l", 0.2496, 0.39, 0.7509]], "relaxed_in": "r²SCAN+rVV10", "starting_structure": "a calculated one from the Open Quantum Materials Database"}, "values": {"filled_shells": {"Rb 4p": {"electrons_per_atom": 6.0, "centre_eV": -11.66, "lower_mark_eV": -11.9, "upper_mark_eV": -11.2}, "Au 5d": {"electrons_per_atom": 9.8, "centre_eV": -3.98, "lower_mark_eV": -4.9, "upper_mark_eV": -1.7}, "Zr 4d": {"electrons_per_atom": 3.1, "centre_eV": -2.27, "lower_mark_eV": null, "upper_mark_eV": -0.7}, "Te 5s": {"electrons_per_atom": 1.8, "centre_eV": -11.06, "lower_mark_eV": -11.8, "upper_mark_eV": -8.0}, "Te 5p": {"electrons_per_atom": 4.7, "centre_eV": -2.45, "lower_mark_eV": -4.8, "upper_mark_eV": -0.6}}, "shares_within_0.3_eV_of_the_valence_band_top_percent": {"Te 5p": 71, "Au 5d": 18, "Zr 4d": 7, "the rest": 4}, "shares_within_0.3_eV_of_the_conduction_band_bottom_percent": {"Zr 4d": 50, "Te 5p": 17, "Te 5s": 5, "Au 5d": 2, "the rest": 26}, "shares_of_the_highest_filled_state_percent": {"Te 5p": 85, "Au 5d": 12, "the rest": 2}, "shares_of_the_lowest_empty_state_percent": {"Te 5p": 20, "Te 5s": 18, "Zr 4d": 15, "Au 5d": 2, "the rest": 46}}, "ground_state": {"method": "r²SCAN+rVV10", "program": "our DFT code", "energy_above_hull_meV_per_atom": 3, "magnetic_order": "none"}, "notes_on_the_results": {"notes": ["Part of Zr 4d lies far down, among the s bands, which pull its lower mark down to −7.0 eV, so that isn't given as a value.", "The highest energy at which Rb 4p holds most of the states is −11.38 eV, with no empty range between that and the next filled states."]}, "run_times": {"this_property": ["Our DFT code, r²SCAN+rVV10 single point with density of states (9 atoms, 100 k-points, 900-point k-mesh for the density of states): 37 s on 16 vCPUs (AMD EPYC)."]}}